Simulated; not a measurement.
{"reaction": "[Au(C₂H₅NO₂)(OH)(H₂O)₂]²⁺ + C₂H₄NO₂⁻ ⇌ [Au(C₂H₄NO₂)₂]⁺ + 3 H₂O", "what": "Binding of C₂H₄NO₂⁻, to give Au(III) with 2 × glycinate, at a net charge of +1", "ligand": {"name": "glycinate", "as_a_neutral_molecule": "C₂H₅NO₂", "SMILES_without_its_movable_protons,_and_with_its_donors_numbered": "[NH2:1]CC([O-:2])=[O:3]"}, "about": "An equilibrium in water at 25 °C and infinite dilution, of the sort that decides what wet etches, cleans and polishes dissolve and keep in solution. A complex here has one central atom, and is given in its lowest form found, with whatever number of bound waters that has. Ions and ligands are crossed to fill series, so many of these species would really precipitate, polymerise or react further, or form too slowly to be seen, and none of that is considered.", "series": ["Binding of C₂H₄NO₂⁻, to give M(III) with 2 × glycinate, at a net charge of +1", "Binding of L, with a charge of −1, to give Au(III) with 2 × L, at a net charge of +1", "Binding of C₂H₄NO₂⁻, to give Au(III) with n × glycinate, at a net charge of +3 − n"], "method": {"solvent": "There are two models of the water, both inside a continuum. The fuller one gives each solute 12 explicit outer waters, beyond any that are bound to its centre. The other has no outer waters. The continuum has no hydrogen bonds, and hydrates small or highly charged ions too weakly, so without outer waters a reaction that neutralises charge is often too favourable by many powers of ten.", "structures": "The learned potential OrbMol-v2, with a cheap continuum and corrections from DFT, searched the number of bound waters, the donors, the protons' places, the shape and the conformation. The lowest forms were then relaxed in B3LYP-D4 by PySCF, in C-PCM water with SMD's radii, with def2-SVP on H to F, def2-TZVP on heavier atoms (less the main groups' f functions), and diffuse functions on N, chalcogens and halogens. They were ranked by their free energy in ωB97M-V, the main method, less 8 kJ/mol for each bound water, which is our estimate of its gain from outer waters. The lowest was given outer waters, as were any close second and any likely form with one or two more bound waters, which may last only among outer ones. The lowest of those was then taken, by that method and the potential's vibrations, or by DFT's own where those were in doubt. It's used in every method. The model with no outer waters uses the form from which that cluster was begun, which needn't be its own lowest. Except under its clusters, a species is described below as it is with no outer waters.", "outer_waters": "The learned potential searched about 250 arrangements of the outer waters on that form, and B3LYP-D4 relaxed the whole of the likeliest cluster in which the solute keeps its protons and ligands. Its vibrations are from one-sided differences of DFT's forces, less the potential's estimate of their anharmonic error. A solute X has the chemical potential of X(H₂O)₁₂, less that of (H₂O)₁₂ at a twelfth of the liquid's concentration. One minimum so stands for the liquid's many arrangements. Bound waters may come off as it relaxes, which leaves more than 12 outer ones, and those further ones are subtracted at water's own chemical potential. The solute's conformation isn't searched again among the waters, so it may keep an inner hydrogen bond that they would really open. A free ligand, or an ion with only water's ligands, usually has the mean of two or three independent searches. Any CCSD(T) value with outer waters is ωB97M-V's, plus what CCSD(T) changes in the reaction without them, in which each proton is for this counted as H₃O⁺ less H₂O. There is none if a species has another form among the waters.", "free_energies": "All methods share the terms for nuclear motion: a rigid rotor with B3LYP-D4's unscaled harmonic vibrations, from differences of its forces, with Grimme's free-rotor entropy for modes under about 100 cm⁻¹. Small imaginary wavenumbers, which waters' nearly free turns often give, count as real. The terms include the spin's multiplicity and the symmetry number, which for a complex and its clusters is that of its donors on the nearest ideal polyhedron, halved if it's chiral and its ligand isn't. A linear complex has the whole molecule's, if that is larger. Other forms, conformers and orbital degeneracy aren't counted. Solutes are at 1 mol/L, and water is the pure liquid.", "energies": "Final energies are single points by PySCF, in the def2-TZVPD basis with density fitting, in SMD's continuum of water at 25 °C, with SMD18's radii for Br and I and at least 2 Å for each metal. Elements past Kr have def2's scalar-relativistic core potentials, and there is no other relativity, no spin–orbit coupling and no counterpoise correction. The second continuum is C-PCM, with 1.2 times the van der Waals radii (1.32 Å for H, and at least 2.4 Å for metals) and no surface tensions. The values in a vacuum are on the same structures. There most ions with two or more negative charges don't bind their last electrons, which only the basis holds in. CCSD(T) is a composite estimate of its basis limit in a vacuum, with ωB97M-V's solvation energy added: Hartree–Fock in quadruple zeta, MP2's correlation extrapolated from triple and quadruple zeta (both by PySCF), and Psi4's DLPNO-CCSD(T) less its local MP2 in triple zeta, with its normal cut-offs, but for a tight one on pairs and looser ones on triples. The bases are jun-cc-pV(n+d)Z for H, B to F and Al to Cl, cc-pwCVnZ for the d block, and aug-cc-pwCVnZ less its highest diffuse shell for the heavier p block, with core potentials from Cu on. The d block's outer cores and the heavier p block's d shells are correlated, and other cores are frozen. On 14 small reactions of ours, the local approximation was 0.014 eV (0.6% of their mean size) from canonical CCSD(T) on average, and at most 0.04 eV (3%), and bound every complex a little too weakly. ωB97M-V was repeated in def2-QZVPPD, as a check of the basis. Psi4 repeated ωB97M-V as a second code, with PCMSolver's IEF-PCM on the same spheres, in the median of five tilings. It began from PySCF's orbitals in a small basis, and took from PySCF SMD's surface tensions and any core potentials' integrals.", "water": "With outer waters, a water molecule's chemical potential is the step from (H₂O)₁₂ to (H₂O)₁₃, by the means of about 16 searches of each. Without them, it's that of one molecule in the continuum, at 55.34 mol/L.", "properties": "Charges, spins and Wiberg's bond orders are of ωB97M-V's orbitals in SMD, in intrinsic atomic orbitals that are built on the free atoms' Hartree–Fock orbitals. The frontier levels are that calculation's too, where the lowest empty one is often a diffuse state, and the dipole is about the centre of mass.", "tests": "Of 464 species that were searched again with twice the starts, 13 came out over 14 kJ/mol lower with outer waters, which is 2.5 powers of ten in a constant, and 13 as much higher. The largest fall was 25 kJ/mol. Of 925 searches of outer waters on ions that had several, 1 ended over 25 kJ/mol above their middle one, or the lower of two. Such a stray is left out, but wouldn't be noticed in a complex with a ligand, which nearly always has only one. In 189 reactions with no outer waters, ωB97M-V/def2-QZVPPD was 2.9 kJ/mol from the main method on average (4.2% of their free energies' mean size). In 189 reactions with no outer waters, ωB97M-V by Psi4 was 0.9 kJ/mol from the main method on average (1.3% of their free energies' mean size).", "runs": "The runs below include those on rival forms, whose warnings needn't apply to the forms that are used."}, "doubts": ["Some of these results are doubtful; see the notes after them."], "results": [{"model": "with 12 outer waters", "equation": "[Au(C₂H₅NO₂)(OH)(H₂O)₂]²⁺ + C₂H₄NO₂⁻ ⇌ [Au(C₂H₄NO₂)₂]⁺ + 3 H₂O", "known_error": "Against 553 binding constants that were measured, or follow from measured constants, ωB97M-V's values with 12 outer waters were 2.5 powers of ten off on average (50% of their mean size), with a mean error of +1.8. The other methods' average misses were: PBE0-D3(BJ) 3.3, r²SCAN-D4 2.9, CCSD(T) 2.5 (on 131). Between like-charged cases that differ only in the ion or the ligand, the 2741 changes were off by 67% of their measured mean size, and 92% of the 1754 of a power of ten or more had the right sign. Within one oxidation state, the 2708 changes were off by 67% of their measured mean size, and 92% of the 1736 of a power of ten or more had the right sign. The check of ωB97M-V, whose marks were 2 powers of ten, 50% and 85%, was missed. For the 172 with a ligand that we class, like this one, as binding by two donors, the mean error was +2.3, with a standard deviation of 1.8. For the 137 with this case's charges, the mean error was +1.3, with a standard deviation of 2.0. For the 20 with this ligand, the mean error was +0.5, with a standard deviation of 1.9. Too few have this ion to give an error for those.", "scatter": "Independent searches of one solute's outer waters scatter by about 6 kJ/mol, which here is a standard deviation of about 1.5 in the value.", "log₁₀ K of binding": {"ωB97M-V": 16.1, "PBE0-D3(BJ)": 17.5, "r²SCAN-D4": 14.9, "CCSD(T)": 19.5}, "agreement": "The 4 methods agree in sign, and span 4.6, or 29% of ωB97M-V's value. They share the structures and the model of the water, whose errors aren't in that spread."}, {"model": "with no outer waters", "equation": "[Au(C₂H₅NO₂)(OH)(H₂O)₂]²⁺ + C₂H₄NO₂⁻ ⇌ [Au(C₂H₄NO₂)₂]⁺ + 3 H₂O", "known_error": "Against 553 binding constants that were measured, or follow from measured constants, ωB97M-V's values with no outer waters were 9.3 powers of ten off on average (185% of their mean size), with a mean error of +9.3. The other methods' average misses were: PBE0-D3(BJ) 10.0, r²SCAN-D4 10.1, LC-ωPBE-D3(BJ) 10.4, CCSD(T) 9.1 (on 188). Between like-charged cases that differ only in the ion or the ligand, the 2741 changes were off by 121% of their measured mean size, and 93% of the 1754 of a power of ten or more had the right sign. Within one oxidation state, the 2708 changes were off by 120% of their measured mean size, and 93% of the 1736 of a power of ten or more had the right sign. The check of ωB97M-V, whose marks were 2 powers of ten, 50% and 85%, was missed. For the 172 with a ligand that we class, like this one, as binding by two donors, the mean error was +9.8, with a standard deviation of 4.6. For the 137 with this case's charges, the mean error was +7.7, with a standard deviation of 4.2. For the 20 with this ligand, the mean error was +7.0, with a standard deviation of 3.0. Too few have this ion to give an error for those.", "log₁₀ K of binding": {"ωB97M-V": 35.4, "PBE0-D3(BJ)": 37.5, "r²SCAN-D4": 37.1, "LC-ωPBE-D3(BJ)": 37.9, "CCSD(T)": 38.8}, "agreement": "The 5 methods agree in sign, and span 3.4, or 10% of ωB97M-V's value. They share the structures and the model of the water, whose errors aren't in that spread.", "in_another_continuum": {"ωB97M-V in C-PCM": 44.6}, "repeats": {"ωB97M-V": 35.36, "ωB97M-V/def2-QZVPPD": 35.38, "ωB97M-V by Psi4": 35.36}}], "free_energy's_parts_kJ_per_mol": {"ωB97M-V energy in a vacuum": -972.1, "ωB97M-V SMD solvation": 808.2, "B3LYP-D4 nuclear motion, with spin and symmetry": -37.9, "total with no outer waters": -201.8, "ωB97M-V change to the model with outer waters": 110.0, "total with 12 outer waters": -91.9}, "species": [{"species": "[Au(C₂H₅NO₂)(OH)(H₂O)₂]²⁺", "spin": "singlet", "spins_tried": ["singlet"], "coordination_number": 4, "shape": "square planar", "opposite_each_other": ["H₂O and OH", "H₂O and amine N of C₂H₅NO₂"], "bonds_to_the_centre": [{"donor": "amine N of C₂H₅NO₂", "B3LYP-D4_lengths_Å": [2.029], "ωB97M-V_bond_orders": [0.51]}, {"donor": "OH", "B3LYP-D4_lengths_Å": [1.943], "ωB97M-V_bond_orders": [0.63]}, {"donor": "H₂O", "B3LYP-D4_lengths_Å": [2.064, 2.082], "ωB97M-V_bond_orders": [0.29, 0.27]}], "ωB97M-V_charges_e": {"Au": 1.47, "C₂H₅NO₂": 0.5, "OH": -0.44, "H₂O, on average": 0.24}, "the_ligands'_movable_protons_are_on": {"carboxyl O": 1}, "most_positive_proton": {"on": "O", "ωB97M-V_charge_e": 0.466, "B3LYP-D4_bond_length_Å": 0.978}, "ωB97M-V_levels_eV": {"highest filled": -11.359, "lowest empty": -1.749}, "ωB97M-V_dipole_D": 10.82, "ωB97M-V_SMD_solvation_energy_kJ_per_mol": -978.9, "CCSD_T1_diagnostic": 0.0155, "B3LYP-D4_zero_point_energy_kJ_per_mol": 391.2, "symmetry_number": 1, "searched": {"relaxations by the learned potential": 176, "constitutions ranked by DFT": 13, "forms that DFT began to relax": 9}, "other_forms": [{"form": "[Au(C₂H₄NO₂)(H₂O)₂]²⁺", "spin": "singlet", "shape": "square planar", "donors": {"amine N of C₂H₄NO₂": 1, "carboxyl O of C₂H₄NO₂": 1, "H₂O": 2}, "free_energy_above_it_with_no_outer_waters_kJ_per_mol": {"ωB97M-V": -11.6, "PBE0-D3(BJ)": -13.4, "r²SCAN-D4": -14.8, "LC-ωPBE-D3(BJ)": -15.9}}, {"form": "[Au(C₂H₅NO₂)(OH)(H₂O)]²⁺", "spin": "singlet", "shape": "square planar", "donors": {"amine N of C₂H₅NO₂": 1, "carboxyl O of C₂H₅NO₂": 1, "H₂O": 1, "OH": 1}, "the_ligands'_movable_protons_are_on": {"carboxyl O": 1}, "free_energy_above_it_with_no_outer_waters_kJ_per_mol": {"ωB97M-V": -0.7, "PBE0-D3(BJ)": -0.4, "r²SCAN-D4": 1.4, "LC-ωPBE-D3(BJ)": -3.4}}], "forms_compared_with_outer_waters": {"about": "Each is from its own search, and as DFT left it. Their free energies are by ωB97M-V and the learned potential's vibrations, and are unsure by about 10 kJ/mol. ", "forms": [{"form": "[Au(C₂H₅NO₂)(OH)(H₂O)₂]²⁺", "spin": "singlet", "shape": "square planar", "donors": {"amine N of C₂H₅NO₂": 1, "OH": 1, "H₂O": 2}, "the_ligands'_movable_protons_are_on": {"carboxyl O": 1}, "free_energy_kJ_per_mol": 0}, {"form": "[Au(C₂H₄NO₂)(H₂O)₂]²⁺", "spin": "singlet", "shape": "square planar", "donors": {"amine N of C₂H₄NO₂": 1, "carboxyl O of C₂H₄NO₂": 1, "H₂O": 2}, "free_energy_kJ_per_mol": 7}]}, "its_clusters_with_outer_waters": [{"hydrogen_bonds_given_to_the_outer_waters": 6, "hydrogen_bonds_taken_from_them": 3, "ωB97M-V_charge_on_them_e": 0.55, "B3LYP-D4_bonds_to_the_centre_Å": {"amine N of C₂H₅NO₂": [2.037], "OH": [1.971], "H₂O": [2.034, 2.036]}, "ωB97M-V_chemical_potential_less_that_with_no_outer_waters_kJ_per_mol": -71.4}]}, {"species": "C₂H₄NO₂⁻", "spin": "singlet", "most_positive_proton": {"on": "N", "ωB97M-V_charge_e": 0.298, "B3LYP-D4_bond_length_Å": 1.021}, "ωB97M-V_most_negative_donor's_charge_e": -0.8, "ωB97M-V_levels_eV": {"highest filled": -9.152, "lowest empty": 1.204}, "ωB97M-V_dipole_D": 8.14, "ωB97M-V_SMD_solvation_energy_kJ_per_mol": -314.9, "CCSD_T1_diagnostic": 0.0159, "B3LYP-D4_zero_point_energy_kJ_per_mol": 174.2, "symmetry_number": 1, "searched": {"relaxations by the learned potential": 132, "constitutions ranked by DFT": 1, "forms that DFT began to relax": 1}, "its_clusters_with_outer_waters": [{"hydrogen_bonds_given_to_the_outer_waters": 0, "hydrogen_bonds_taken_from_them": 6, "ωB97M-V_charge_on_them_e": -0.44, "ωB97M-V_chemical_potential_less_that_with_no_outer_waters_kJ_per_mol": -21.5}, {"hydrogen_bonds_given_to_the_outer_waters": 0, "hydrogen_bonds_taken_from_them": 6, "ωB97M-V_charge_on_them_e": -0.46, "ωB97M-V_chemical_potential_less_that_with_no_outer_waters_kJ_per_mol": -17.7}, {"hydrogen_bonds_given_to_the_outer_waters": 0, "hydrogen_bonds_taken_from_them": 5, "ωB97M-V_charge_on_them_e": -0.42, "ωB97M-V_chemical_potential_less_that_with_no_outer_waters_kJ_per_mol": -10.9}]}, {"species": "[Au(C₂H₄NO₂)₂]⁺", "spin": "singlet", "spins_tried": ["singlet"], "coordination_number": 4, "shape": "square planar", "opposite_each_other": ["amine N of C₂H₄NO₂ and amine N of C₂H₄NO₂", "carboxyl O of C₂H₄NO₂ and carboxyl O of C₂H₄NO₂"], "bonds_to_the_centre": [{"donor": "carboxyl O of C₂H₄NO₂", "B3LYP-D4_lengths_Å": [1.996, 1.996], "ωB97M-V_bond_orders": [0.41, 0.41]}, {"donor": "amine N of C₂H₄NO₂", "B3LYP-D4_lengths_Å": [2.053, 2.053], "ωB97M-V_bond_orders": [0.42, 0.42]}], "ωB97M-V_charges_e": {"Au": 1.43, "C₂H₄NO₂, on average": -0.22}, "most_positive_proton": {"on": "N", "ωB97M-V_charge_e": 0.38, "B3LYP-D4_bond_length_Å": 1.027}, "ωB97M-V_levels_eV": {"highest filled": -10.879, "lowest empty": -1.447}, "ωB97M-V_dipole_D": 0.01, "ωB97M-V_SMD_solvation_energy_kJ_per_mol": -393.2, "CCSD_T1_diagnostic": 0.0183, "B3LYP-D4_zero_point_energy_kJ_per_mol": 375.8, "symmetry_number": 2, "searched": {"relaxations by the learned potential": 264, "constitutions ranked by DFT": 19, "forms that DFT began to relax": 9}, "other_forms": [{"form": "[Au(C₂H₄NO₂)(C₂H₅NO₂)(OH)]⁺", "spin": "singlet", "shape": "square planar", "donors": {"amine N of C₂H₄NO₂": 1, "carboxyl O of C₂H₄NO₂": 1, "amine N of C₂H₅NO₂": 1, "OH": 1}, "the_ligands'_movable_protons_are_on": {"carboxyl O": 1}, "free_energy_above_it_with_no_outer_waters_kJ_per_mol": {"ωB97M-V": 23.4, "PBE0-D3(BJ)": 28.9, "r²SCAN-D4": 28.0, "LC-ωPBE-D3(BJ)": 28.1}}], "B3LYP-D4_harmonic_wavenumbers_cm⁻¹": "32 76 82 103 120 167 228 250 337 386 409 508 508 541 544 602 614 710 750 753 802 909 916 957 967 1040 1040 1166 1173 1174 1188 1262 1295 1313 1316 1363 1366 1408 1412 1567 1567 1734 1742 3098 3098 3168 3168 3443 3446 3508 3508", "B3LYP-D4_atoms_Å": "Au 0.000 0.000 0.000; N -2.031 -0.237 -0.187; C -2.720 0.340 0.997; C -1.769 0.489 2.172; O -0.476 0.391 1.899; O -2.153 0.724 3.302; H -2.354 0.196 -1.060; H -2.211 -1.246 -0.266; H -3.082 1.346 0.740; H -3.578 -0.282 1.280; N 2.031 0.238 0.187; C 2.720 -0.340 -0.997; C 1.769 -0.490 -2.171; O 0.476 -0.391 -1.899; O 2.153 -0.726 -3.301; H 2.354 -0.195 1.060; H 2.211 1.247 0.266; H 3.083 -1.345 -0.740; H 3.578 0.284 -1.280", "its_clusters_with_outer_waters": [{"hydrogen_bonds_given_to_the_outer_waters": 4, "hydrogen_bonds_taken_from_them": 3, "ωB97M-V_charge_on_them_e": 0.17, "B3LYP-D4_bonds_to_the_centre_Å": {"carboxyl O of C₂H₄NO₂": [1.991, 2.002], "amine N of C₂H₄NO₂": [2.047, 2.052]}, "ωB97M-V_chemical_potential_less_that_with_no_outer_waters_kJ_per_mol": -5.3}], "the_first_cluster's_B3LYP-D4_atoms_Å": "Au 0.000 0.000 0.000; N -1.885 -0.057 -0.809; C -2.884 -0.214 0.267; C -2.330 0.297 1.582; O -1.014 0.341 1.679; O -3.030 0.632 2.527; H -1.980 0.881 -1.260; H -1.962 -0.799 -1.542; H -3.814 0.314 0.015; H -3.114 -1.282 0.404; N 1.882 0.193 0.783; C 2.861 -0.436 -0.124; C 2.350 -0.402 -1.552; O 1.035 -0.308 -1.686; O 3.074 -0.489 -2.531; H 1.912 -0.182 1.757; H 2.035 1.234 0.826; H 2.994 -1.495 0.149; H 3.834 0.068 -0.058; O -0.560 3.621 0.606; H -0.904 3.380 1.503; H -0.641 4.586 0.560; O 0.031 1.497 -3.602; H 0.320 0.831 -2.946; H 0.851 1.643 -4.125; O -1.925 0.019 -4.814; H -1.192 0.587 -4.466; H -1.637 -0.260 -5.696; O -1.382 2.966 3.157; H -2.053 2.256 3.139; H -1.794 3.726 3.637; O 1.752 -0.503 3.520; H 1.063 -1.168 3.673; H 1.368 0.344 3.853; O -2.066 -1.927 -2.902; H -1.996 -1.286 -3.656; H -1.263 -2.467 -2.955; O -2.406 5.143 4.466; H -2.652 4.960 5.387; H -3.217 5.491 4.064; O 2.856 3.537 3.357; H 3.706 3.138 3.595; H 2.174 2.970 3.793; O 2.153 2.961 0.739; H 2.438 3.216 1.649; H 1.206 3.227 0.684; O 0.839 1.963 4.365; H 0.704 2.025 5.323; H 0.008 2.322 3.955; O -1.773 2.622 -1.736; H -1.325 2.972 -0.933; H -1.064 2.455 -2.390; O 2.599 1.398 -4.676; H 2.670 0.980 -5.548; H 2.797 0.682 -4.038"}], "notes_on_the_results": {"doubts": ["[Au(C₂H₅NO₂)(OH)(H₂O)₂]²⁺: In a cluster with outer waters: It has an imaginary wavenumber of 136i cm⁻¹, which was counted as real, so it may not be a minimum."]}, "run_times": ["a search by a learned potential (OrbMol-v2, with a cheap continuum), with single points and forces by B3LYP-D4 in C-PCM water in PySCF (19 atoms): 340 s on 8 vCPUs (AMD EPYC).", "relaxation of the likeliest forms by B3LYP-D4 in C-PCM water, in PySCF, 2 runs (19 to 25 atoms): 520 to 710 s each on 8 vCPUs (AMD EPYC).", "a search by a learned potential (OrbMol-v2, with a cheap continuum), with single points by B3LYP-D4 in C-PCM water in PySCF, 2 runs (3 to 9 atoms): 18 to 51 s each on 8 vCPUs (AMD EPYC).", "relaxation of the likeliest forms by B3LYP-D4 in C-PCM water, in PySCF, 2 runs (3 to 9 atoms): 17 to 30 s each on 4 vCPUs (AMD EPYC).", "vibrations by B3LYP-D4 in C-PCM water, in PySCF, 2 runs (3 to 9 atoms): 5 to 64 s each on 4 vCPUs (AMD EPYC, Intel Xeon).", "def2-TZVPD single points in PySCF, in four functionals in SMD water, and in ωB97M-V also in C-PCM and a vacuum, 10 runs (3 to 22 atoms): 11 to 1,358 s each on 4 vCPUs (AMD EPYC, Intel Xeon).", "vibrations by B3LYP-D4 in C-PCM water, in PySCF, 5 runs (16 to 22 atoms): 154 to 796 s each on 16 vCPUs (AMD EPYC, Intel Xeon).", "a search of outer waters by a learned potential (OrbMol-v2, with a cheap continuum), 6 runs (45 to 55 atoms): 558 to 1,324 s each on 32 vCPUs (AMD EPYC, Intel Xeon).", "relaxation with outer waters by B3LYP-D4 in C-PCM water, in PySCF, 6 runs (45 to 55 atoms): 525 to 1,452 s each on 16 vCPUs (AMD EPYC).", "def2-TZVPD single points in PySCF, in three functionals in SMD water, 4 runs (45 to 52 atoms): 602 to 1,643 s each on 16 vCPUs (AMD EPYC, Intel Xeon).", "def2-TZVPD single points in PySCF, in three functionals in SMD water, 2 runs (55 atoms): 847 to 1,027 s each on 32 vCPUs (AMD EPYC, Intel Xeon).", "vibrations with outer waters by B3LYP-D4 in C-PCM water, in PySCF, 7 runs (45 to 55 atoms): 1,414 to 5,656 s each on 32 vCPUs (AMD EPYC, Intel Xeon).", "a search by a learned potential (OrbMol-v2, with a cheap continuum), with single points and forces by B3LYP-D4 in C-PCM water in PySCF (25 atoms): 502 s on 16 vCPUs (AMD EPYC).", "ωB97M-V/def2-QZVPPD single point in SMD water, in PySCF, 2 runs (19 atoms): 348 to 354 s each on 8 vCPUs (AMD EPYC, Intel Xeon).", "ωB97M-V/def2-QZVPPD single point in SMD water, in PySCF, 2 runs (3 to 9 atoms): 8 to 45 s each on 4 vCPUs (AMD EPYC)."]}